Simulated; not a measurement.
{"formula": "Ba3Zn4Ge4", "space_group": "Immm", "property": "surface energy and work function", "of": {"face": "(1 0 0)", "termination": "Ba3Zn4Ge4, with Ba3Zn4Ge4 at 2.22 Å beneath it as cut"}, "method": {"name": "r²SCAN on a slab", "program": "dft", "known_error": "In our r²SCAN tests, work functions were 0.2 eV too low on average and up to 0.7 (37 faces of 16 crystals), and five elements' mean surface energies within 21% of measurement; compounds' are untested."}, "notes": ["The surface stress is rough: in our test on one face of a metal, it went from 0.8 to 1.9 N/m with the mesh and the thickness.", "The slab is bare and stoichiometric. A learned potential (PET-OMat) chose its cut and starting positions, from which r²SCAN relaxed it. A reconstruction may have been missed, and no other thickness was tried."], "values": {"surface_energy_J_per_m2": 0.86, "work_function_eV": 3.11, "tensile_surface_stress_averaged_over_directions_N_per_m": 0.9, "outer_atoms_move_out_from_slab_middle_A": {"Zn": {"least": -0.13, "greatest": 0.03}, "Ge": {"least": -0.1, "greatest": 0.09}, "Ba": {"least": -0.04, "greatest": 0.15}}}, "structure": {"cell": {"a": 4.434, "b": 4.795, "c": 25.576}, "sites": [["Ba", "2a", 0, 0, 0], ["Ba", "4j", 0.5, 0, 0.1523], ["Zn", "4i", 0, 0, 0.2521], ["Zn", "4j", 0.5, 0, 0.4032], ["Ge", "4i", 0, 0, 0.4492], ["Ge", "4j", 0.5, 0, 0.3035]], "relaxed_in": "r²SCAN", "starting_structure": "a calculated one from the Open Quantum Materials Database", "slab": {"atoms": 55, "thickness_A": 11.1, "surface_cell": {"a": 4.79, "b": 25.58, "gamma": 90.0}}}, "ground_state": {"method": "r²SCAN", "program": "dft", "energy_above_hull_meV_per_atom": 9, "magnetic_order": "none"}, "notes_on_the_results": {"notes": ["The cut breaks 13.0 Ba–Ge (3.46 to 3.51 Å), 9.8 Ba–Zn (3.38 to 3.56 Å) and 6.5 Zn–Ge (2.51 to 2.58 Å) bonds per nm², for the two new faces together."]}, "run_times": {"this_property": ["The learned potential PET-OMat, first guess at the structure, which DFT may not use (11 atoms): 9 s on 4 vCPUs (AMD EPYC).", "The learned potential PET-OMat, screening and relaxations of candidate slabs, 3 runs (at most 112 atoms): from 30 s (1 face) to 4.0 min (14 faces) on 16 vCPUs (AMD EPYC), summing to 5.1 min.", "r²SCAN relaxation in a fixed cell, 3 runs (cell with vacuum): from 52 s (55 atoms, 16 k-points, 5 steps) to 3.0 min (44 atoms, 18 k-points, 6 steps) on 16 vCPUs, summing to 5.6 min.", "r²SCAN single point, 6 runs: from 30 s (11 atoms, 1,080 k-points) to 2.1 min (44 atoms, 36 k-points, cell with vacuum) on 16 vCPUs, summing to 7.6 min.", "Together these used 4.9 vCPU-hours.", "These runs were for 3 cuts of its faces together."]}}